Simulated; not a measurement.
{"material": "amorphous AlDyO₃ on GaN", "family": "amorphous insulators on GaN and silicon carbide", "design": {"channel": "GaN", "host": "Al", "guest": "Dy", "share": 0.5, "nitrogen": 0}, "what": "one periodic stack of amorphous AlDyO₃ and GaN(0001), with two interfaces", "formula": "Al23Dy23Ga120H18N120O78", "method": "Quenched from the melt with the learned potential PET-MAD, and partly relaxed in r²SCAN (our DFT code) with the channel's inner planes held. The barriers use this stack's line-up, HSE06 edges for the channel, and dielectric-dependent PBE0 edges for the vibrating glass. The channel is two mirrored halves, whose backs are capped with hydrogen and face each other across a gap.", "check_against_measurements": {"summary": "Barriers for holes were compared with 18 photoemission values from three groups, mostly of simple oxides on GaN. A change of insulator within one group's values was 0.63 eV off, against 1.03 eV for predicting no change, but among the metal oxides alone it was hardly better than predicting no change. Barriers for electrons failed the same check (1.6 eV off, no better than no change), and oxynitrides, the interface's own dipole and the other properties are unchecked.", "properties": {"barrier for holes": {"bar": "missed, with an error in a change of 0.63 eV, where 0.5 was allowed and predicting no change gives 1.03", "least_change_taken_as_resolved": "0.65 eV"}}, "failed": {"barrier for electrons": "an error in a change of 1.63 eV, against a bar of 0.50 and 1.60 for predicting no change"}}, "known_limit": "Against 12 measured cases on GaN and SiC, ten of this method's conduction edges were within about 0.8 eV, as often high as low. MgO's was about 3 eV too low, and that of an oxide of Al and Ti 1.5 eV too high. So a change in the barrier for electrons between insulators was no better than predicting none. Where our DFT code holds a lanthanide's 4f shell in the core, it uses pslibrary's PAW files with an added f projector. That projector was set by agreement with VASP, so a repeat in VASP isn't wholly independent.", "caveats": ["The learned potential treated Dy as Y. DFT has Dy with its 4f shell in the core, so the edges leave out any 4f levels.", "By our own rule, a cell is partly crystallised if its cations' strongest Bragg peak is over half a perfect crystal's. Glassy ones have 0.15 to 0.4 of it, and some lie between.", "The hybrid's gaps of these glasses can miss those of real films by about 2 eV either way. Silica's is 9.9 eV against a measured 8.9 (Afanas'ev and Stesmans, 2000), and MgO's barriers on GaN are 2.3 eV for holes and 0.1 for electrons, against a measured 1.2 and 2.8 (Supardan and colleagues, 2019)."], "against_photoemission": "This very pair wasn't compared. In the check's Al₂O₃ on GaN, the insulator's conduction edge over the channel's valence edge is 0.13 eV above the median of 3 series of measurements (whose values span 0.8 eV), and the barrier for holes is within 0.1 eV of the median of 2 series of measurements (whose values span 0.8 eV). In the check's Al₀.₆₄Ti₀.₃₆O₁.₆₈ on GaN, the insulator's conduction edge over the channel's valence edge is 1.55 eV above one group's measured value, and the barrier for holes is 0.66 eV above one group's measured value. This design may miss by another amount.", "quench_ps": 13.8, "partly_crystallised": false, "strongest_bragg_peak_of_the_cations": 0.239, "barriers_ev": {"electrons": 2.084, "holes": 1.062}, "r2scan_gap_at_one_k_point_ev": 2.427, "largest_force_left_ev_angstrom": 0.118, "structure_from_learned_potential": {"lattice_angstrom": [[9.567, 5.524, 0.0], [-9.567, 5.524, 0.0], [0.0, 0.0, 46.71]], "sites_fractional": [["Ga", 0.0009, 0.4989, 0.599], ["Ga", 0.1624, 0.833, 0.6004], ["Ga", 0.9979, 0.9994, 0.6017], ["Ga", 0.1685, 0.3328, 0.6027], ["Ga", 0.3303, 0.6673, 0.5961], ["Ga", 0.3332, 0.1666, 0.6049], ["Ga", 0.498, 0.5016, 0.6015], ["Ga", 0.6703, 0.8345, 0.5973], ["Ga", 0.501, 0.0001, 0.599], ["Ga", 0.6643, 0.3323, 0.6011], ["Ga", 0.8327, 0.6605, 0.6034], ["Ga", 0.8335, 0.1665, 0.5992], ["N", 0.1643, 0.6683, 0.5853], ["N", 0.3327, 0.0013, 0.5884], ["N", 0.1694, 0.1665, 0.5887], ["N", 0.3313, 0.4988, 0.5866], ["N", 0.501, 0.8342, 0.5854], ["N", 0.496, 0.3335, 0.5884], ["N", 0.6678, 0.6646, 0.5877], ["N", 0.8339, 0.0014, 0.5859], ["N", 0.6671, 0.1677, 0.5862], ["N", 0.8321, 0.4962, 0.5872], ["N", 0.9953, 0.83, 0.5873], ["N", 0.0019, 0.3309, 0.5871], ["Ga", 0.1657, 0.6671, 0.5441], ["Ga", 0.3327, 0.0007, 0.5457], ["Ga", 0.1678, 0.1666, 0.5463], ["Ga", 0.3328, 0.4984, 0.5449], ["Ga", 0.5004, 0.834, 0.5439], ["Ga", 0.4988, 0.3327, 0.546], ["Ga", 0.6672, 0.6653, 0.5453], ["Ga", 0.8344, 0.0005, 0.5445], ["Ga", 0.6672, 0.1673, 0.5447], ["Ga", 0.8329, 0.4998, 0.5454], ["Ga", 0.9986, 0.8324, 0.5457], ["Ga", 0.0008, 0.3327, 0.5452], ["N", 0.0, 0.5, 0.5314], ["N", 0.1667, 0.8333, 0.5314], ["N", 0.0, 0.0, 0.5314], ["N", 0.1667, 0.3333, 0.5314], ["N", 0.3333, 0.6667, 0.5314], ["N", 0.3333, 0.1667, 0.5314], ["N", 0.5, 0.5, 0.5314], ["N", 0.6667, 0.8333, 0.5314], ["N", 0.5, 0.0, 0.5314], ["N", 0.6667, 0.3333, 0.5314], ["N", 0.8333, 0.6667, 0.5314], ["N", 0.8333, 0.1667, 0.5314], ["Ga", 0.0, 0.5, 0.4895], ["Ga", 0.1667, 0.8333, 0.4895], ["Ga", 0.0, 0.0, 0.4895], ["Ga", 0.1667, 0.3333, 0.4895], ["Ga", 0.3333, 0.6667, 0.4895], ["Ga", 0.3333, 0.1667, 0.4895], ["Ga", 0.5, 0.5, 0.4895], ["Ga", 0.6667, 0.8333, 0.4895], ["Ga", 0.5, 0.0, 0.4895], ["Ga", 0.6667, 0.3333, 0.4895], ["Ga", 0.8333, 0.6667, 0.4895], ["Ga", 0.8333, 0.1667, 0.4895], ["N", 0.1667, 0.6667, 0.4758], ["N", 0.3333, 1.0, 0.4758], ["N", 0.1667, 0.1667, 0.4758], ["N", 0.3333, 0.5, 0.4758], ["N", 0.5, 0.8333, 0.4758], ["N", 0.5, 0.3333, 0.4758], ["N", 0.6667, 0.6667, 0.4758], ["N", 0.8333, 1.0, 0.4758], ["N", 0.6667, 0.1667, 0.4758], ["N", 0.8333, 0.5, 0.4758], ["N", 0.0, 0.8333, 0.4758], ["N", 1.0, 0.3333, 0.4758], ["Ga", 0.1667, 0.6667, 0.4339], ["Ga", 0.3333, 1.0, 0.4339], ["Ga", 0.1667, 0.1667, 0.4339], ["Ga", 0.3333, 0.5, 0.4339], ["Ga", 0.5, 0.8333, 0.4339], ["Ga", 0.5, 0.3333, 0.4339], ["Ga", 0.6667, 0.6667, 0.4339], ["Ga", 0.8333, 1.0, 0.4339], ["Ga", 0.6667, 0.1667, 0.4339], ["Ga", 0.8333, 0.5, 0.4339], ["Ga", 0.0, 0.8333, 0.4339], ["Ga", 1.0, 0.3333, 0.4339], ["N", 0.0, 0.5, 0.4202], ["N", 0.1667, 0.8333, 0.4202], ["N", 0.0, 0.0, 0.4202], ["N", 0.1667, 0.3333, 0.4202], ["N", 0.3333, 0.6667, 0.4202], ["N", 0.3333, 0.1667, 0.4202], ["N", 0.5, 0.5, 0.4202], ["N", 0.6667, 0.8333, 0.4202], ["N", 0.5, 0.0, 0.4202], ["N", 0.6667, 0.3333, 0.4202], ["N", 0.8333, 0.6667, 0.4202], ["N", 0.8333, 0.1667, 0.4202], ["Ga", 0.0, 0.5, 0.3783], ["Ga", 0.1667, 0.8333, 0.3783], ["Ga", 0.0, 0.0, 0.3783], ["Ga", 0.1667, 0.3333, 0.3783], ["Ga", 0.3333, 0.6667, 0.3783], ["Ga", 0.3333, 0.1667, 0.3783], ["Ga", 0.5, 0.5, 0.3783], ["Ga", 0.6667, 0.8333, 0.3783], ["Ga", 0.5, 0.0, 0.3783], ["Ga", 0.6667, 0.3333, 0.3783], ["Ga", 0.8333, 0.6667, 0.3783], ["Ga", 0.8333, 0.1667, 0.3783], ["N", 0.1667, 0.6667, 0.3646], ["N", 0.3333, 1.0, 0.3646], ["N", 0.1667, 0.1667, 0.3646], ["N", 0.3333, 0.5, 0.3646], ["N", 0.5, 0.8333, 0.3646], ["N", 0.5, 0.3333, 0.3646], ["N", 0.6667, 0.6667, 0.3646], ["N", 0.8333, 1.0, 0.3646], ["N", 0.6667, 0.1667, 0.3646], ["N", 0.8333, 0.5, 0.3646], ["N", 0.0, 0.8333, 0.3646], ["N", 1.0, 0.3333, 0.3646], ["H", 0.3333, 1.0, 0.3427], ["H", 0.1667, 0.1667, 0.3427], ["H", 0.3333, 0.5, 0.3427], ["H", 0.5, 0.8333, 0.3427], ["H", 0.6667, 0.6667, 0.3427], ["H", 0.6667, 0.1667, 0.3427], ["H", 0.8333, 0.5, 0.3427], ["H", 0.0, 0.8333, 0.3427], ["H", 1.0, 0.3333, 0.3427], ["Ga", 0.0073, 0.5028, 0.9978], ["Ga", 0.1712, 0.8354, 0.002], ["Ga", 0.0016, 0.001, 0.0001], ["Ga", 0.1686, 0.3379, 0.007], ["Ga", 0.3367, 0.6741, 0.9985], ["Ga", 0.3393, 0.1733, 0.0019], ["Ga", 0.5007, 0.5029, 0.9986], ["Ga", 0.6714, 0.8393, 0.9994], ["Ga", 0.5059, 0.0088, 0.9985], ["Ga", 0.6688, 0.339, 0.999], ["Ga", 0.8388, 0.6705, 0.9985], ["Ga", 0.8407, 0.172, 0.0002], ["N", 0.1707, 0.6693, 0.0138], ["N", 0.3393, 0.0051, 0.0141], ["N", 0.1684, 0.1698, 0.0142], ["N", 0.3356, 0.5069, 0.0134], ["N", 0.5043, 0.8398, 0.0129], ["N", 0.503, 0.3401, 0.0142], ["N", 0.669, 0.6697, 0.0122], ["N", 0.8376, 0.0019, 0.0142], ["N", 0.6717, 0.1739, 0.0132], ["N", 0.8398, 0.5035, 0.0124], ["N", 0.0032, 0.8348, 0.0141], ["N", 0.0026, 0.3371, 0.0148], ["Ga", 0.1669, 0.6663, 0.0554], ["Ga", 0.3349, 0.0004, 0.0558], ["Ga", 0.1663, 0.1653, 0.0565], ["Ga", 0.3357, 0.5029, 0.056], ["Ga", 0.5005, 0.8346, 0.0549], ["Ga", 0.5012, 0.3348, 0.0556], ["Ga", 0.6675, 0.6675, 0.0547], ["Ga", 0.8335, 0.9998, 0.0556], ["Ga", 0.6669, 0.1676, 0.055], ["Ga", 0.8344, 0.5006, 0.0545], ["Ga", 0.9997, 0.8327, 0.0556], ["Ga", 0.9984, 0.3339, 0.0565], ["N", 0.0, 0.5, 0.0693], ["N", 0.1667, 0.8333, 0.0693], ["N", 0.0, 0.0, 0.0693], ["N", 0.1667, 0.3333, 0.0693], ["N", 0.3333, 0.6667, 0.0693], ["N", 0.3333, 0.1667, 0.0693], ["N", 0.5, 0.5, 0.0693], ["N", 0.6667, 0.8333, 0.0693], ["N", 0.5, 0.0, 0.0693], ["N", 0.6667, 0.3333, 0.0693], ["N", 0.8333, 0.6667, 0.0693], ["N", 0.8333, 0.1667, 0.0693], ["Ga", 0.0, 0.5, 0.1112], ["Ga", 0.1667, 0.8333, 0.1112], ["Ga", 0.0, 0.0, 0.1112], ["Ga", 0.1667, 0.3333, 0.1112], ["Ga", 0.3333, 0.6667, 0.1112], ["Ga", 0.3333, 0.1667, 0.1112], ["Ga", 0.5, 0.5, 0.1112], ["Ga", 0.6667, 0.8333, 0.1112], ["Ga", 0.5, 0.0, 0.1112], ["Ga", 0.6667, 0.3333, 0.1112], ["Ga", 0.8333, 0.6667, 0.1112], ["Ga", 0.8333, 0.1667, 0.1112], ["N", 0.1667, 0.6667, 0.1249], ["N", 0.3333, 1.0, 0.1249], ["N", 0.1667, 0.1667, 0.1249], ["N", 0.3333, 0.5, 0.1249], ["N", 0.5, 0.8333, 0.1249], ["N", 0.5, 0.3333, 0.1249], ["N", 0.6667, 0.6667, 0.1249], ["N", 0.8333, 1.0, 0.1249], ["N", 0.6667, 0.1667, 0.1249], ["N", 0.8333, 0.5, 0.1249], ["N", 0.0, 0.8333, 0.1249], ["N", 1.0, 0.3333, 0.1249], ["Ga", 0.1667, 0.6667, 0.1668], ["Ga", 0.3333, 1.0, 0.1668], ["Ga", 0.1667, 0.1667, 0.1668], ["Ga", 0.3333, 0.5, 0.1668], ["Ga", 0.5, 0.8333, 0.1668], ["Ga", 0.5, 0.3333, 0.1668], ["Ga", 0.6667, 0.6667, 0.1668], ["Ga", 0.8333, 1.0, 0.1668], ["Ga", 0.6667, 0.1667, 0.1668], ["Ga", 0.8333, 0.5, 0.1668], ["Ga", 0.0, 0.8333, 0.1668], ["Ga", 1.0, 0.3333, 0.1668], ["N", 0.0, 0.5, 0.1805], ["N", 0.1667, 0.8333, 0.1805], ["N", 0.0, 0.0, 0.1805], ["N", 0.1667, 0.3333, 0.1805], ["N", 0.3333, 0.6667, 0.1805], ["N", 0.3333, 0.1667, 0.1805], ["N", 0.5, 0.5, 0.1805], ["N", 0.6667, 0.8333, 0.1805], ["N", 0.5, 0.0, 0.1805], ["N", 0.6667, 0.3333, 0.1805], ["N", 0.8333, 0.6667, 0.1805], ["N", 0.8333, 0.1667, 0.1805], ["Ga", 0.0, 0.5, 0.2224], ["Ga", 0.1667, 0.8333, 0.2224], ["Ga", 0.0, 0.0, 0.2224], ["Ga", 0.1667, 0.3333, 0.2224], ["Ga", 0.3333, 0.6667, 0.2224], ["Ga", 0.3333, 0.1667, 0.2224], ["Ga", 0.5, 0.5, 0.2224], ["Ga", 0.6667, 0.8333, 0.2224], ["Ga", 0.5, 0.0, 0.2224], ["Ga", 0.6667, 0.3333, 0.2224], ["Ga", 0.8333, 0.6667, 0.2224], ["Ga", 0.8333, 0.1667, 0.2224], ["N", 0.1667, 0.6667, 0.2361], ["N", 0.3333, 1.0, 0.2361], ["N", 0.1667, 0.1667, 0.2361], ["N", 0.3333, 0.5, 0.2361], ["N", 0.5, 0.8333, 0.2361], ["N", 0.5, 0.3333, 0.2361], ["N", 0.6667, 0.6667, 0.2361], ["N", 0.8333, 1.0, 0.2361], ["N", 0.6667, 0.1667, 0.2361], ["N", 0.8333, 0.5, 0.2361], ["N", 0.0, 0.8333, 0.2361], ["N", 1.0, 0.3333, 0.2361], ["H", 0.3333, 1.0, 0.258], ["H", 0.1667, 0.1667, 0.258], ["H", 0.3333, 0.5, 0.258], ["H", 0.5, 0.8333, 0.258], ["H", 0.6667, 0.6667, 0.258], ["H", 0.6667, 0.1667, 0.258], ["H", 0.8333, 0.5, 0.258], ["H", 0.0, 0.8333, 0.258], ["H", 1.0, 0.3333, 0.258], ["O", 0.8252, 0.1512, 0.6398], ["Dy", 0.9882, 0.3259, 0.6657], ["O", 0.5541, 0.5411, 0.7743], ["Al", 0.174, 0.6689, 0.6506], ["O", 0.3745, 0.8943, 0.9132], ["O", 0.0765, 0.3828, 0.9022], ["Dy", 0.383, 0.8452, 0.705], ["Al", 0.7, 0.0291, 0.9483], ["O", 0.3667, 0.2754, 0.7006], ["Al", 0.6765, 0.0038, 0.6516], ["Dy", 0.7447, 0.4617, 0.6765], ["O", 0.6801, 0.863, 0.9591], ["Al", 0.1884, 0.005, 0.9504], ["Al", 0.3102, 0.7651, 0.7766], ["O", 0.1466, 0.6678, 0.9137], ["O", 0.9122, 0.4381, 0.6903], ["O", 0.6812, 0.0711, 0.9124], ["Al", 0.7689, 0.5101, 0.9401], ["Dy", 0.5721, 0.7256, 0.8611], ["Dy", 0.0361, 0.5079, 0.8302], ["O", 0.0373, 0.0611, 0.7553], ["O", 0.1982, 0.6726, 0.6873], ["O", 0.5464, 0.867, 0.8307], ["Al", 0.5898, 0.7171, 0.7695], ["O", 0.6333, 0.3615, 0.8521], ["Al", 0.7289, 0.2934, 0.8355], ["O", 0.5441, 0.0333, 0.9588], ["O", 0.0065, 0.9567, 0.8069], ["O", 0.3047, 0.0862, 0.7572], ["Dy", 0.4649, 0.3329, 0.9311], ["O", 0.6408, 0.2187, 0.6881], ["Dy", 0.3132, 0.508, 0.8019], ["O", 0.3277, 0.1634, 0.9626], ["Al", 0.6701, 0.1158, 0.7123], ["O", 0.8119, 0.0069, 0.8491], ["O", 0.9523, 0.6993, 0.7128], ["O", 0.7453, 0.6736, 0.8469], ["O", 0.2468, 0.3334, 0.7707], ["O", 0.1737, 0.3375, 0.6424], ["O", 0.0411, 0.5071, 0.6376], ["O", 0.6509, 0.9679, 0.6895], ["O", 0.0074, 0.4185, 0.7588], ["O", 0.8496, 0.1029, 0.7888], ["O", 0.2016, 0.8583, 0.9622], ["O", 0.3742, 0.9885, 0.8516], ["Dy", 0.9305, 0.8959, 0.8505], ["Dy", 0.4041, 0.1974, 0.8598], ["Al", 0.4746, 0.973, 0.8254], ["O", 0.3853, 0.0203, 0.6848], ["Dy", 0.182, 0.8395, 0.882], ["O", 0.0277, 0.985, 0.9617], ["Dy", 0.867, 0.8521, 0.9266], ["O", 0.6394, 0.3133, 0.6398], ["Al", 0.2907, 0.1096, 0.6827], ["O", 0.1405, 0.3732, 0.7014], ["O", 0.6495, 0.7609, 0.7348], ["O", 0.5284, 0.011, 0.7359], ["O", 0.2803, 0.2923, 0.8917], ["O", 0.0314, 0.6623, 0.8549], ["O", 0.4034, 0.2723, 0.8164], ["O", 0.6472, 0.1255, 0.8193], ["Al", 0.7244, 0.9902, 0.816], ["Dy", 0.4866, 0.362, 0.7439], ["O", 0.5881, 0.2503, 0.7624], ["O", 0.8694, 0.4716, 0.9167], ["Dy", 0.5037, 0.6692, 0.9317], ["O", 0.8651, 0.3293, 0.8583], ["O", 0.2323, 0.7815, 0.7438], ["O", 0.8413, 0.6708, 0.9589], ["O", 0.827, 0.6313, 0.6423], ["Al", 0.233, 0.4307, 0.8811], ["O", 0.8176, 0.4131, 0.8076], ["Dy", 0.3244, 0.4161, 0.6763], ["O", 0.206, 0.6409, 0.8017], ["Dy", 0.0967, 0.9075, 0.7377], ["O", 0.4661, 0.497, 0.9601], ["O", 0.162, 0.0477, 0.8594], ["O", 0.5331, 0.0182, 0.6391], ["Dy", 0.0564, 0.2598, 0.7417], ["O", 0.8804, 0.7947, 0.7563], ["O", 0.6757, 0.7947, 0.9031], ["Al", 0.2677, 0.7728, 0.9393], ["O", 0.9813, 0.9868, 0.6396], ["O", 0.3574, 0.1643, 0.6459], ["O", 0.4735, 0.5549, 0.8315], ["O", 0.3879, 0.5859, 0.8916], ["O", 0.9715, 0.0563, 0.8993], ["Dy", 0.8187, 0.5615, 0.8777], ["O", 0.4032, 0.9432, 0.79], ["Al", 0.4547, 0.0719, 0.7619], ["Dy", 0.2081, 0.1414, 0.7934], ["Dy", 0.9748, 0.8316, 0.6653], ["O", 0.8527, 0.1599, 0.962], ["O", 0.0515, 0.4979, 0.9612], ["O", 0.6506, 0.3656, 0.9607], ["Dy", 0.871, 0.174, 0.8858], ["O", 0.1925, 0.0118, 0.9139], ["O", 0.4241, 0.7002, 0.7709], ["O", 0.3354, 0.6872, 0.6366], ["Al", 0.0356, 0.4923, 0.924], ["O", 0.6435, 0.8411, 0.6378], ["O", 0.4774, 0.6932, 0.6863], ["O", 0.4942, 0.1893, 0.9044], ["O", 0.7889, 0.7865, 0.6913], ["O", 0.9483, 0.785, 0.8921], ["O", 0.3557, 0.7057, 0.9593], ["Al", 0.1454, 0.1128, 0.8929], ["O", 0.127, 0.9957, 0.6956], ["O", 0.4844, 0.5358, 0.6407], ["O", 0.7151, 0.8441, 0.7932], ["O", 0.6646, 0.5138, 0.7178], ["O", 0.1817, 0.4311, 0.8444], ["O", 0.1474, 0.8047, 0.6397], ["Al", 0.516, 0.0588, 0.9196], ["Dy", 0.0482, 0.5688, 0.7228], ["Al", 0.8924, 0.9413, 0.7781], ["O", 0.6563, 0.5216, 0.9141], ["Al", 0.7889, 0.6972, 0.725], ["O", 0.8287, 0.1837, 0.729], ["Dy", 0.796, 0.2612, 0.7728], ["Al", 0.5183, 0.1518, 0.6584], ["Dy", 0.6131, 0.4913, 0.8165], ["Al", 0.6497, 0.8074, 0.7], ["Al", 0.4887, 0.6921, 0.6488]]}, "structure_after_r2scan": {"lattice_angstrom": [[9.567, 5.524, 0.0], [-9.567, 5.524, 0.0], [0.0, 0.0, 46.71]], "sites_fractional": [["Ga", 0.9987, 0.4963, 0.5992], ["Ga", 0.1603, 0.8307, 0.6008], ["Ga", 0.9965, 0.9967, 0.6021], ["Ga", 0.1663, 0.3312, 0.603], ["Ga", 0.3281, 0.6653, 0.5964], ["Ga", 0.3309, 0.1641, 0.605], ["Ga", 0.4957, 0.4992, 0.6015], ["Ga", 0.6682, 0.8321, 0.5976], ["Ga", 0.499, 0.9981, 0.599], ["Ga", 0.6617, 0.3302, 0.6015], ["Ga", 0.8304, 0.6578, 0.6037], ["Ga", 0.8309, 0.1636, 0.5995], ["N", 0.1626, 0.6662, 0.5854], ["N", 0.3308, 0.9992, 0.5884], ["N", 0.1675, 0.1648, 0.5888], ["N", 0.3293, 0.4973, 0.5866], ["N", 0.4992, 0.8323, 0.5855], ["N", 0.4937, 0.3315, 0.5884], ["N", 0.666, 0.6628, 0.5877], ["N", 0.8322, 0.999, 0.5861], ["N", 0.6653, 0.166, 0.5863], ["N", 0.8299, 0.4938, 0.5873], ["N", 0.9935, 0.8274, 0.5874], ["N", 0.9994, 0.3285, 0.5872], ["Ga", 0.1656, 0.6671, 0.5443], ["Ga", 0.3324, 0.0005, 0.5458], ["Ga", 0.1674, 0.1665, 0.5465], ["Ga", 0.3326, 0.4983, 0.545], ["Ga", 0.5002, 0.8339, 0.5441], ["Ga", 0.4984, 0.3325, 0.5461], ["Ga", 0.6672, 0.6653, 0.5455], ["Ga", 0.8342, 0.0004, 0.5447], ["Ga", 0.6671, 0.1675, 0.5449], ["Ga", 0.8326, 0.4995, 0.5456], ["Ga", 0.9984, 0.8321, 0.5459], ["Ga", 0.0006, 0.3326, 0.5453], ["N", 0.0, 0.5, 0.5314], ["N", 0.1667, 0.8333, 0.5314], ["N", 0.0, 0.0, 0.5314], ["N", 0.1667, 0.3333, 0.5314], ["N", 0.3333, 0.6667, 0.5314], ["N", 0.3333, 0.1667, 0.5314], ["N", 0.5, 0.5, 0.5314], ["N", 0.6667, 0.8333, 0.5314], ["N", 0.5, 0.0, 0.5314], ["N", 0.6667, 0.3333, 0.5314], ["N", 0.8333, 0.6667, 0.5314], ["N", 0.8333, 0.1667, 0.5314], ["Ga", 0.0, 0.5, 0.4895], ["Ga", 0.1667, 0.8333, 0.4895], ["Ga", 0.0, 0.0, 0.4895], ["Ga", 0.1667, 0.3333, 0.4895], ["Ga", 0.3333, 0.6667, 0.4895], ["Ga", 0.3333, 0.1667, 0.4895], ["Ga", 0.5, 0.5, 0.4895], ["Ga", 0.6667, 0.8333, 0.4895], ["Ga", 0.5, 0.0, 0.4895], ["Ga", 0.6667, 0.3333, 0.4895], ["Ga", 0.8333, 0.6667, 0.4895], ["Ga", 0.8333, 0.1667, 0.4895], ["N", 0.1667, 0.6667, 0.4758], ["N", 0.3333, 1.0, 0.4758], ["N", 0.1667, 0.1667, 0.4758], ["N", 0.3333, 0.5, 0.4758], ["N", 0.5, 0.8333, 0.4758], ["N", 0.5, 0.3333, 0.4758], ["N", 0.6667, 0.6667, 0.4758], ["N", 0.8333, 1.0, 0.4758], ["N", 0.6667, 0.1667, 0.4758], ["N", 0.8333, 0.5, 0.4758], ["N", 0.0, 0.8333, 0.4758], ["N", 1.0, 0.3333, 0.4758], ["Ga", 0.1667, 0.6667, 0.4339], ["Ga", 0.3333, 1.0, 0.4339], ["Ga", 0.1667, 0.1667, 0.4339], ["Ga", 0.3333, 0.5, 0.4339], ["Ga", 0.5, 0.8333, 0.4339], ["Ga", 0.5, 0.3333, 0.4339], ["Ga", 0.6667, 0.6667, 0.4339], ["Ga", 0.8333, 1.0, 0.4339], ["Ga", 0.6667, 0.1667, 0.4339], ["Ga", 0.8333, 0.5, 0.4339], ["Ga", 0.0, 0.8333, 0.4339], ["Ga", 1.0, 0.3333, 0.4339], ["N", 0.0, 0.5, 0.4202], ["N", 0.1667, 0.8333, 0.4202], ["N", 0.0, 0.0, 0.4202], ["N", 0.1667, 0.3333, 0.4202], ["N", 0.3333, 0.6667, 0.4202], ["N", 0.3333, 0.1667, 0.4202], ["N", 0.5, 0.5, 0.4202], ["N", 0.6667, 0.8333, 0.4202], ["N", 0.5, 0.0, 0.4202], ["N", 0.6667, 0.3333, 0.4202], ["N", 0.8333, 0.6667, 0.4202], ["N", 0.8333, 0.1667, 0.4202], ["Ga", 0.0, 0.5, 0.3783], ["Ga", 0.1667, 0.8333, 0.3783], ["Ga", 0.0, 0.0, 0.3783], ["Ga", 0.1667, 0.3333, 0.3783], ["Ga", 0.3333, 0.6667, 0.3783], ["Ga", 0.3333, 0.1667, 0.3783], ["Ga", 0.5, 0.5, 0.3783], ["Ga", 0.6667, 0.8333, 0.3783], ["Ga", 0.5, 0.0, 0.3783], ["Ga", 0.6667, 0.3333, 0.3783], ["Ga", 0.8333, 0.6667, 0.3783], ["Ga", 0.8333, 0.1667, 0.3783], ["N", 0.1667, 0.6667, 0.3646], ["N", 0.3333, 1.0, 0.3646], ["N", 0.1667, 0.1667, 0.3646], ["N", 0.3333, 0.5, 0.3646], ["N", 0.5, 0.8333, 0.3646], ["N", 0.5, 0.3333, 0.3646], ["N", 0.6667, 0.6667, 0.3646], ["N", 0.8333, 1.0, 0.3646], ["N", 0.6667, 0.1667, 0.3646], ["N", 0.8333, 0.5, 0.3646], ["N", 0.0, 0.8333, 0.3646], ["N", 1.0, 0.3333, 0.3646], ["H", 0.3333, 1.0, 0.3427], ["H", 0.1667, 0.1667, 0.3427], ["H", 0.3333, 0.5, 0.3427], ["H", 0.5, 0.8333, 0.3427], ["H", 0.6667, 0.6667, 0.3427], ["H", 0.6667, 0.1667, 0.3427], ["H", 0.8333, 0.5, 0.3427], ["H", 0.0, 0.8333, 0.3427], ["H", 1.0, 0.3333, 0.3427], ["Ga", 0.0061, 0.5006, 0.9979], ["Ga", 0.1699, 0.8336, 0.002], ["Ga", 0.0002, 0.9993, 0.0002], ["Ga", 0.1681, 0.3373, 0.0063], ["Ga", 0.3359, 0.673, 0.9986], ["Ga", 0.3382, 0.1718, 0.0013], ["Ga", 0.4999, 0.5012, 0.9985], ["Ga", 0.6706, 0.838, 0.9993], ["Ga", 0.5049, 0.0068, 0.9986], ["Ga", 0.6671, 0.3372, 0.9987], ["Ga", 0.8382, 0.6689, 0.9979], ["Ga", 0.8397, 0.1711, 0.9997], ["N", 0.1697, 0.6678, 0.0138], ["N", 0.3384, 0.0039, 0.014], ["N", 0.1678, 0.169, 0.014], ["N", 0.3353, 0.5061, 0.0135], ["N", 0.5037, 0.8387, 0.013], ["N", 0.5018, 0.3381, 0.0141], ["N", 0.6689, 0.6687, 0.0121], ["N", 0.8366, 0.0013, 0.0141], ["N", 0.6707, 0.1724, 0.0131], ["N", 0.8385, 0.502, 0.0122], ["N", 0.002, 0.833, 0.0141], ["N", 0.0016, 0.3352, 0.0148], ["Ga", 0.1669, 0.6662, 0.0553], ["Ga", 0.3349, 0.0003, 0.0556], ["Ga", 0.1664, 0.1655, 0.0562], ["Ga", 0.3354, 0.5027, 0.0558], ["Ga", 0.5008, 0.8346, 0.0549], ["Ga", 0.501, 0.3345, 0.0555], ["Ga", 0.6675, 0.6673, 0.0545], ["Ga", 0.8335, 0.9999, 0.0554], ["Ga", 0.6668, 0.1676, 0.0549], ["Ga", 0.8342, 0.5004, 0.0544], ["Ga", 0.9994, 0.8323, 0.0555], ["Ga", 0.9983, 0.3335, 0.0563], ["N", 0.0, 0.5, 0.0693], ["N", 0.1667, 0.8333, 0.0693], ["N", 0.0, 0.0, 0.0693], ["N", 0.1667, 0.3333, 0.0693], ["N", 0.3333, 0.6667, 0.0693], ["N", 0.3333, 0.1667, 0.0693], ["N", 0.5, 0.5, 0.0693], ["N", 0.6667, 0.8333, 0.0693], ["N", 0.5, 0.0, 0.0693], ["N", 0.6667, 0.3333, 0.0693], ["N", 0.8333, 0.6667, 0.0693], ["N", 0.8333, 0.1667, 0.0693], ["Ga", 0.0, 0.5, 0.1112], ["Ga", 0.1667, 0.8333, 0.1112], ["Ga", 0.0, 0.0, 0.1112], ["Ga", 0.1667, 0.3333, 0.1112], ["Ga", 0.3333, 0.6667, 0.1112], ["Ga", 0.3333, 0.1667, 0.1112], ["Ga", 0.5, 0.5, 0.1112], ["Ga", 0.6667, 0.8333, 0.1112], ["Ga", 0.5, 0.0, 0.1112], ["Ga", 0.6667, 0.3333, 0.1112], ["Ga", 0.8333, 0.6667, 0.1112], ["Ga", 0.8333, 0.1667, 0.1112], ["N", 0.1667, 0.6667, 0.1249], ["N", 0.3333, 1.0, 0.1249], ["N", 0.1667, 0.1667, 0.1249], ["N", 0.3333, 0.5, 0.1249], ["N", 0.5, 0.8333, 0.1249], ["N", 0.5, 0.3333, 0.1249], ["N", 0.6667, 0.6667, 0.1249], ["N", 0.8333, 1.0, 0.1249], ["N", 0.6667, 0.1667, 0.1249], ["N", 0.8333, 0.5, 0.1249], ["N", 0.0, 0.8333, 0.1249], ["N", 1.0, 0.3333, 0.1249], ["Ga", 0.1667, 0.6667, 0.1668], ["Ga", 0.3333, 1.0, 0.1668], ["Ga", 0.1667, 0.1667, 0.1668], ["Ga", 0.3333, 0.5, 0.1668], ["Ga", 0.5, 0.8333, 0.1668], ["Ga", 0.5, 0.3333, 0.1668], ["Ga", 0.6667, 0.6667, 0.1668], ["Ga", 0.8333, 1.0, 0.1668], ["Ga", 0.6667, 0.1667, 0.1668], ["Ga", 0.8333, 0.5, 0.1668], ["Ga", 0.0, 0.8333, 0.1668], ["Ga", 1.0, 0.3333, 0.1668], ["N", 0.0, 0.5, 0.1805], ["N", 0.1667, 0.8333, 0.1805], ["N", 0.0, 0.0, 0.1805], ["N", 0.1667, 0.3333, 0.1805], ["N", 0.3333, 0.6667, 0.1805], ["N", 0.3333, 0.1667, 0.1805], ["N", 0.5, 0.5, 0.1805], ["N", 0.6667, 0.8333, 0.1805], ["N", 0.5, 0.0, 0.1805], ["N", 0.6667, 0.3333, 0.1805], ["N", 0.8333, 0.6667, 0.1805], ["N", 0.8333, 0.1667, 0.1805], ["Ga", 0.0, 0.5, 0.2224], ["Ga", 0.1667, 0.8333, 0.2224], ["Ga", 0.0, 0.0, 0.2224], ["Ga", 0.1667, 0.3333, 0.2224], ["Ga", 0.3333, 0.6667, 0.2224], ["Ga", 0.3333, 0.1667, 0.2224], ["Ga", 0.5, 0.5, 0.2224], ["Ga", 0.6667, 0.8333, 0.2224], ["Ga", 0.5, 0.0, 0.2224], ["Ga", 0.6667, 0.3333, 0.2224], ["Ga", 0.8333, 0.6667, 0.2224], ["Ga", 0.8333, 0.1667, 0.2224], ["N", 0.1667, 0.6667, 0.2361], ["N", 0.3333, 1.0, 0.2361], ["N", 0.1667, 0.1667, 0.2361], ["N", 0.3333, 0.5, 0.2361], ["N", 0.5, 0.8333, 0.2361], ["N", 0.5, 0.3333, 0.2361], ["N", 0.6667, 0.6667, 0.2361], ["N", 0.8333, 1.0, 0.2361], ["N", 0.6667, 0.1667, 0.2361], ["N", 0.8333, 0.5, 0.2361], ["N", 0.0, 0.8333, 0.2361], ["N", 1.0, 0.3333, 0.2361], ["H", 0.3333, 1.0, 0.258], ["H", 0.1667, 0.1667, 0.258], ["H", 0.3333, 0.5, 0.258], ["H", 0.5, 0.8333, 0.258], ["H", 0.6667, 0.6667, 0.258], ["H", 0.6667, 0.1667, 0.258], ["H", 0.8333, 0.5, 0.258], ["H", 0.0, 0.8333, 0.258], ["H", 1.0, 0.3333, 0.258], ["O", 0.8204, 0.1461, 0.64], ["Dy", 0.9829, 0.3213, 0.6662], ["O", 0.5436, 0.5315, 0.7745], ["Al", 0.1693, 0.6638, 0.651], ["O", 0.3687, 0.8889, 0.9132], ["O", 0.0719, 0.3753, 0.9022], ["Dy", 0.3759, 0.8377, 0.7057], ["Al", 0.6964, 0.0252, 0.9482], ["O", 0.3592, 0.2679, 0.7004], ["Al", 0.6708, 0.9994, 0.6521], ["Dy", 0.7361, 0.4554, 0.6771], ["O", 0.6775, 0.8596, 0.959], ["Al", 0.1838, 0.0009, 0.9505], ["Al", 0.3031, 0.7554, 0.7769], ["O", 0.1421, 0.6615, 0.9141], ["O", 0.9054, 0.4338, 0.6902], ["O", 0.6747, 0.0645, 0.9123], ["Al", 0.7644, 0.5027, 0.9397], ["Dy", 0.568, 0.7188, 0.8611], ["Dy", 0.0293, 0.4954, 0.8299], ["O", 0.0284, 0.0528, 0.7556], ["O", 0.1906, 0.6655, 0.6877], ["O", 0.5372, 0.8577, 0.831], ["Al", 0.5811, 0.7077, 0.7697], ["O", 0.6255, 0.3525, 0.8517], ["Al", 0.7211, 0.2848, 0.8351], ["O", 0.5404, 0.0288, 0.9588], ["O", 0.9973, 0.9484, 0.8071], ["O", 0.2966, 0.0785, 0.7579], ["Dy", 0.4596, 0.3296, 0.9304], ["O", 0.6347, 0.2123, 0.6883], ["Dy", 0.3068, 0.4968, 0.8021], ["O", 0.3241, 0.1601, 0.9621], ["Al", 0.6629, 0.109, 0.7126], ["O", 0.8025, 0.0003, 0.8491], ["O", 0.9434, 0.6908, 0.7135], ["O", 0.7393, 0.666, 0.847], ["O", 0.2388, 0.3234, 0.7705], ["O", 0.17, 0.3355, 0.6425], ["O", 0.0365, 0.5024, 0.6378], ["O", 0.6434, 0.9608, 0.6897], ["O", 0.9999, 0.4086, 0.7591], ["O", 0.8402, 0.0929, 0.7887], ["O", 0.1984, 0.8549, 0.9623], ["O", 0.3666, 0.9816, 0.8516], ["Dy", 0.9216, 0.8901, 0.8507], ["Dy", 0.3962, 0.1893, 0.8597], ["Al", 0.4658, 0.9638, 0.8255], ["O", 0.3789, 0.0136, 0.685], ["Dy", 0.1743, 0.8303, 0.8819], ["O", 0.0235, 0.9814, 0.9618], ["Dy", 0.8672, 0.8456, 0.9257], ["O", 0.6325, 0.3081, 0.64], ["Al", 0.2827, 0.1013, 0.6828], ["O", 0.1343, 0.3669, 0.7015], ["O", 0.6407, 0.7523, 0.735], ["O", 0.522, 0.0056, 0.7364], ["O", 0.275, 0.2839, 0.8916], ["O", 0.0282, 0.6476, 0.8557], ["O", 0.3937, 0.268, 0.8165], ["O", 0.638, 0.1163, 0.819], ["Al", 0.7147, 0.9817, 0.816], ["Dy", 0.476, 0.3521, 0.7444], ["O", 0.58, 0.2433, 0.7629], ["O", 0.8652, 0.4634, 0.9166], ["Dy", 0.5012, 0.666, 0.9317], ["O", 0.8566, 0.3196, 0.858], ["O", 0.2264, 0.7731, 0.7441], ["O", 0.8383, 0.6646, 0.9583], ["O", 0.8218, 0.6254, 0.6425], ["Al", 0.2286, 0.4227, 0.8813], ["O", 0.8125, 0.4044, 0.8075], ["Dy", 0.3199, 0.4122, 0.6768], ["O", 0.2014, 0.6314, 0.8022], ["Dy", 0.0881, 0.899, 0.7385], ["O", 0.4652, 0.4946, 0.9601], ["O", 0.1551, 0.039, 0.8593], ["O", 0.5289, 0.0145, 0.639], ["Dy", 0.0497, 0.2526, 0.7417], ["O", 0.8712, 0.7872, 0.7566], ["O", 0.6743, 0.788, 0.903], ["Al", 0.2633, 0.7681, 0.9395], ["O", 0.9807, 0.9806, 0.6399], ["O", 0.3508, 0.1566, 0.6458], ["O", 0.4673, 0.5476, 0.832], ["O", 0.385, 0.5773, 0.8918], ["O", 0.9647, 0.0484, 0.8982], ["Dy", 0.8142, 0.5519, 0.8771], ["O", 0.3946, 0.9336, 0.7901], ["Al", 0.4471, 0.0648, 0.7625], ["Dy", 0.1988, 0.1331, 0.7937], ["Dy", 0.9695, 0.8239, 0.666], ["O", 0.8489, 0.1579, 0.9615], ["O", 0.0491, 0.492, 0.9613], ["O", 0.6452, 0.3598, 0.9604], ["Dy", 0.8639, 0.1669, 0.8857], ["O", 0.1774, 0.9986, 0.914], ["O", 0.4149, 0.6888, 0.7708], ["O", 0.3311, 0.6833, 0.6368], ["Al", 0.0316, 0.4859, 0.9241], ["O", 0.6383, 0.8371, 0.638], ["O", 0.4705, 0.6859, 0.6864], ["O", 0.4862, 0.182, 0.9045], ["O", 0.782, 0.7795, 0.6915], ["O", 0.9433, 0.7759, 0.8907], ["O", 0.3535, 0.7032, 0.9594], ["Al", 0.139, 0.1048, 0.8926], ["O", 0.1202, 0.9869, 0.6963], ["O", 0.4793, 0.5313, 0.6405], ["O", 0.7054, 0.8348, 0.7934], ["O", 0.6542, 0.5053, 0.718], ["O", 0.1752, 0.4193, 0.8446], ["O", 0.1417, 0.7988, 0.6398], ["Al", 0.5099, 0.053, 0.9198], ["Dy", 0.0404, 0.5609, 0.7233], ["Al", 0.883, 0.9334, 0.7784], ["O", 0.653, 0.5139, 0.9135], ["Al", 0.7798, 0.6886, 0.7254], ["O", 0.8222, 0.1771, 0.7288], ["Dy", 0.7881, 0.2519, 0.7728], ["Al", 0.5116, 0.1458, 0.6588], ["Dy", 0.6052, 0.4839, 0.8168], ["Al", 0.6427, 0.8002, 0.7002], ["Al", 0.484, 0.6873, 0.649]]}, "definitions": "The barrier for holes is the channel's valence edge less the insulator's, and that for electrons is the insulator's conduction edge less the channel's. By our own rule, the glass's valence edge passes over one filled level for every 20 anions, which in oxides usually puts it 0.2 to 0.7 eV under the highest, and with nitrogen can put it further. Its conduction edge passes over up to as many empty levels that are spread over fewer than ten atoms.", "run_times": ["r²SCAN and HSE06 on the channel's crystal in our DFT code (4 atoms): 11 s on 16 vCPUs (Intel Xeon).", "melt, quench and vibrations of the glass with PET-MAD, 6 runs (110 atoms): 908 to 1,233 s each on 4 vCPUs (Intel Xeon).", "r²SCAN relaxation of the glass in our DFT code, 6 runs (110 atoms): 151 to 735 s each on 16 vCPUs (AMD EPYC, Intel Xeon).", "levels of the glass in our DFT code, once with HSE06 and twice with dielectric-dependent PBE0, 6 runs (110 atoms): 207 to 403 s each on 16 vCPUs (AMD EPYC, Intel Xeon).", "melt and quench of the insulator on the channel with PET-MAD, 10 runs (292 atoms): 682 to 1,848 s each on 16 vCPUs (AMD EPYC, Intel Xeon).", "r²SCAN relaxation of the stack in our DFT code, 10 runs (382 atoms): 296 to 833 s each on 16 vCPUs (AMD EPYC, Intel Xeon)."]}